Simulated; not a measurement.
{"formula": "TiRh6In5", "space_group": "Cmmm", "property": "orbital make-up of the electronic states", "method": {"name": "r²SCAN, with Löwdin's projections of the states", "program": "our DFT code", "known_error": "In our tests on 61 crystals, our DFT code and VASP agreed within 0.05 eV on a centre and 1 point on a share nine times in ten, but another choice of orbitals often changes a share by 10 to 60% of itself, and typically moves a centre by 0.1 eV, or by 0.3 for an early metal's d and 0.7 for a metal's p."}, "notes": ["Our DFT code projects the states on free atoms' orbitals, made orthogonal by Löwdin's method, and our own script averages over energy, so counts and shares are approximate.", "A shell's centre is the mean energy of the middle 80% of its filled states, over all its element's atoms, and its marks are the means around their 10% and 90% points. Its count includes its share of the bonds, so a formally empty shell has one too.", "Energies are from the Fermi level, and states are counted down to −12 eV, or −17 for Ti 3d, In 5s and In 5p. A shell may have gaps between its marks, so its centre is a mean and needn't be a level. Weight in a distant band can pull a mark far out, and the centre too.", "Densities of states are of both spins, and are converged to about 5%, except beside narrow peaks and in dips. Those at the Fermi level are averaged over about 0.1 eV, so beside a steep edge they take in its tail.", "The rest of the states lies in shells that aren't named, such as most elements' outer s, or in no orbital, as between the atoms. Most metals' empty p shells aren't projected on, so their neighbours' counts and shares take in part of that weight.", "These states are calculated without spin–orbit coupling, which would split In 5p."], "structure": {"cell": {"a": 4.371, "b": 13.137, "c": 6.751}, "sites": [["Ti", "2a", 0, 0, 0], ["Rh", "4l", 0, 0.5, 0.2396], ["Rh", "8n", 0, 0.1633, 0.2446], ["In", "2d", 0, 0, 0.5], ["In", "4i", 0, 0.3345, 0], ["In", "4j", 0, 0.3341, 0.5]], "relaxed_in": "r²SCAN", "starting_structure": "a calculated one from the Alexandria database"}, "values": {"filled_shells": {"Ti 3d": {"electrons_per_atom": 2.6, "centre_eV": -2.77, "lower_mark_eV": -4.8, "upper_mark_eV": -0.7}, "Rh 4d": {"electrons_per_atom": 8.5, "centre_eV": -2.66, "lower_mark_eV": -4.5, "upper_mark_eV": -1.3}, "In 5s": {"electrons_per_atom": 1.0, "centre_eV": -7.01, "lower_mark_eV": -9.2, "upper_mark_eV": -3.9}, "In 5p": {"electrons_per_atom": 2.1, "centre_eV": -4.11, "lower_mark_eV": -7.7, "upper_mark_eV": -1.4}}, "states_at_the_fermi_level_per_eV_per_atom": 0.33, "mean_states_per_eV_per_atom_in_ranges_from_the_fermi_level": {"−1.5 to 0 eV": 0.5, "−0.3 to 0 eV": 0.32, "0 to 0.3 eV": 0.41, "0 to 1.5 eV": 0.66}, "shares_at_the_fermi_level_percent": {"Rh 4d": 56, "In 5p": 21, "Ti 3d": 13, "In 5s": 3, "the rest": 7}, "states_at_the_fermi_level_per_eV_per_atom_of_its_element": {"Ti 3d": 0.52, "Rh 4d": 0.37, "In 5s": 0.024, "In 5p": 0.16}}, "ground_state": {"method": "r²SCAN", "program": "our DFT code", "energy_above_hull_meV_per_atom": 0, "magnetic_order": "none"}, "notes_on_the_results": {"notes": ["Within 1.5 eV of the Fermi level the density of states, per eV and atom and averaged over about 0.1 eV, is highest (1.60) at the lower end of that range. Within 1.5 eV of the Fermi level it is lowest (0.30) at −0.10 eV."]}, "run_times": {"this_property": ["Our DFT code, r²SCAN single point with density of states (12 atoms, 486 k-points, 2,560-point k-mesh for the density of states): 97 s on 16 vCPUs (AMD EPYC)."]}}